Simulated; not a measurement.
{"formula": "HfZrAl2", "space_group": "P4/mmm", "property": "Bader charges", "method": {"name": "r²SCAN, with Bader's analysis of the density", "program": "our DFT code", "known_error": "In our tests on over 100 crystals, our DFT code's and VASP's mean charges of an element differed by 0.01 e in the median, and by about 0.3 e at most, in perchlorates, where our DFT code's match a calculation with all the electrons."}, "notes": ["A Bader charge is not an oxidation state: in a salt it's usually smaller, and in an alloy it also counts how the atoms share the space.", "Our own script averages the atoms' charges, and gives any maximum of the density on a bond between two like atoms of a non-metal or metalloid to those atoms.", "Electrons between the atoms, as in an electride, count as an atom's unless the density has a maximum there.", "The values leave out spin–orbit coupling."], "structure": {"cell": {"a": 4.259, "c": 4.169}, "sites": [["Hf", "1a", 0, 0, 0], ["Zr", "1c", 0.5, 0.5, 0], ["Al", "2e", 0, 0.5, 0.5]], "relaxed_in": "r²SCAN", "starting_structure": "a calculated one from the Alexandria database"}, "values": {"mean_charges_e": {"Hf": 0.64, "Zr": 0.76, "Al": -0.7}, "mean_basin_volumes_Å3": {"Hf": 18.3, "Zr": 17.2, "Al": 20.1}}, "ground_state": {"method": "r²SCAN", "program": "our DFT code", "energy_above_hull_meV_per_atom": 82, "magnetic_order": "none"}, "notes_on_the_results": {"notes": ["The remaining notes are on the crystal's structure and ground state.", "Another structure of this formula, one from Alexandria in space group Amm2, lies 49 meV per atom below the crystal."]}, "run_times": {"this_property": ["Our DFT code, r²SCAN single point with Bader charges (4 atoms, 2,662 k-points): 20 s on 4 vCPUs (Intel Xeon)."]}}